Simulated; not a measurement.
{"formula": "Ti2Pt9Sb", "space_group": "P4/mmm", "property": "plasma frequency and Fermi velocity", "method": {"name": "r²SCAN", "program": "The DFT code and BoltzTraP2 26.3.1", "known_error": "In our tests on 28 metals, its plasma frequencies missed the measured ones by 13% in the median and were mostly too high, most of all in the magnets Fe and FeSn, at 1.7 and 2.6 times the measured."}, "notes": ["BoltzTraP2 interpolated the bands from 270 irreducible k-points. The sums over the Fermi surface are at 300 K, without spin–orbit coupling. The plasma frequency is Drude's, unscreened. All electrons are taken to have one mean free path λ, which isn't calculated. Correlations that make electrons heavier are left out."], "values": {"plasma_frequency_eV": 2.26, "rms_fermi_velocity_1e5_m_per_s": 2.28, "resistivity_times_mean_free_path_1e-16_ohm_m2": 24.0, "lowest_plasma_frequency_eV": 1.7, "highest_plasma_frequency_eV": 2.5, "resistivity_times_mean_free_path_along_best_axis_1e-16_ohm_m2": 19.6, "resistivity_times_mean_free_path_along_worst_axis_1e-16_ohm_m2": 43.0}, "structure": {"cell": {"a": 3.953, "c": 12}, "sites": [["Ti", "2g", 0, 0, 0.337], ["Pt", "1c", 0.5, 0.5, 0], ["Pt", "2e", 0, 0.5, 0.5], ["Pt", "2h", 0.5, 0.5, 0.3386], ["Pt", "4i", 0, 0.5, 0.18], ["Sb", "1a", 0, 0, 0]], "relaxed_in": "r²SCAN", "starting_structure": "a calculated one from the Alexandria database"}, "ground_state": {"method": "r²SCAN", "program": "dft", "energy_above_hull_meV_per_atom": 52, "magnetic_order": "none"}, "notes_on_the_results": {"notes": ["The plasma frequency is 2.50 eV in the ab plane and 1.70 along c, with a root mean square of 2.26. On their own k-mesh, these sums have 0.59 states per eV and atom at the Fermi level.", "The resistivity times λ is 19.6 × 10⁻¹⁶ Ω m² in the ab plane and 43.0 along c, with a harmonic mean of 24.0."]}, "run_times": {"this_property": ["r²SCAN single point with band energies (12 atoms, 256 k-points, bands at 56 k-points): 57 s on 4 vCPUs (Intel Xeon).", "r²SCAN single point with band energies, 4 runs (12 atoms, 256 k-points): from 7 s (bands at 126 k-points) to 55 s (bands at 320 k-points) on 16 vCPUs, summing to 1.9 min.", "BoltzTraP2, band interpolation and Boltzmann transport, 3 runs (12 atoms, 9 bands): from 2 s (126 irreducible k-points) to 4 s (270 irreducible k-points) on 4 vCPUs (AMD EPYC), summing to 9 s.", "Together these used 34 vCPU-minutes."]}}